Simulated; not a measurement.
{"formula": "Nd2Ir3Ge5", "space_group": "Ibam", "property": "relaxed structure and formation energy", "method": {"name": "r²SCAN", "program": "our DFT code", "known_error": "On compounds of trivalent lanthanides with 4f in the core in our tests, it missed measured volumes by 1.5% and five formation enthalpies by 0.1 eV per atom on average. Its competing phases and elements may have used any of our builds. Put on one zero, their energies agreed within 0.13 meV per atom in nine of ten, but about one magnetic run in fifty ended in another state."}, "notes": ["A learned potential took the relaxation's first steps, and DFT finished it. No distortion of lower symmetry was looked for, except any that an order of spins or orbitals brings, so the crystal may be unstable against one.", "The values with spin–orbit coupling rest on a further run, with no atom moved. All the others leave it out. The coupling's change in the states at the Fermi level is from a coarse mesh of k-points, which in our tests left it up to 0.06 per eV per atom off.", "The hull is built from a list of measured and predicted phases of these elements, in the same method. Most of those were relaxed by a learned potential and then loosely by DFT, which in a few left the potential's cell as it was.", "The states at the Fermi level are averaged over about 0.1 eV.", "A label such as Ir1 counts that element's sites, in the structure's order.", "The formation energy is relative to double hcp Nd, fcc Ir and diamond Ge.", "Our list of phases has no other structure of this formula, so none was compared.", "Nd is calculated as trivalent, with its 4f electrons held in the core, so their moment and levels are left out. Its PAW file is pslibrary's, regenerated with an added f projector that was set by agreement with VASP.", "Holding 4f in the core leaves false steps in formation energy from one lanthanide to the next. The energy above the hull mostly cancels these steps. A frozen 4f shell overstates the lanthanides' contraction.", "Its values with spin–orbit coupling are our DFT code's without it, plus the changes that VASP finds in r²SCAN, since our DFT code can't add it with our PAW files that hold 4f electrons in the core."], "structure": {"cell": {"a": 10.2, "b": 11.9, "c": 6.095}, "sites": [["Nd", "8j", 0.2289, 0.3678, 0], ["Ir", "4a", 0, 0, 0.25], ["Ir", "8j", 0.1102, 0.6409, 0], ["Ge", "4b", 0.5, 0, 0.25], ["Ge", "8g", 0, 0.2259, 0.25], ["Ge", "8j", 0.1588, 0.1006, 0]], "relaxed_in": "r²SCAN", "before_relaxation": {"source": "a calculated one from the Materials Project", "space_group": "Ibam", "cell": {"a": 10.322, "b": 11.998, "c": 6.106}, "sites": [["Nd", "8j", 0.227, 0.366, 0], ["Ir", "4a", 0, 0, 0.25], ["Ir", "8j", 0.1097, 0.6416, 0], ["Ge", "4b", 0.5, 0, 0.25], ["Ge", "8g", 0, 0.2238, 0.25], ["Ge", "8j", 0.1609, 0.099, 0]]}}, "values": {"formation_energy_eV_per_atom": -0.812, "energy_above_hull_meV_per_atom": 0, "band_gap_eV": 0.0, "states_at_fermi_level_per_eV_per_atom": 0.35, "unenhanced_sommerfeld_coefficient_mJ_per_K2_per_mol_of_atoms": 0.81, "density_g_per_cm3": 11.03, "volume_Å3_per_atom": 18.5, "magnetic_order_without_4f_moments": "none", "formation_energy_with_spin_orbit_eV_per_atom": -0.806, "band_gap_with_spin_orbit_eV": 0.0, "states_at_fermi_level_with_spin_orbit_per_eV_per_atom": 0.31, "dimensions_of_bonding": 3, "is_polar": false, "nearest_neighbours_Å": {"Ir–Ge": 2.4, "Nd–Ge": 3.0}, "neighbours": {"Nd": "10 Ge at 3.00 to 3.35 Å and 7 Ir at 3.16 to 3.53 Å", "Ir1": "6 Ge (4 at 2.53 and 2 at 2.69 Å) and 2 Ir at 3.05 Å", "Ir2": "5 Ge (1 at 2.40, 2 at 2.47 and 2 at 2.53 Å) and 5 Nd at 3.16 to 3.47 Å", "Ge1": "4 Ir at 2.53 Å, 2 Ge at 3.05 Å and 4 Nd at 3.20 Å", "Ge2": "3 Ir (2 at 2.47 and 1 at 2.69 Å), 2 Ge at 2.68 Å and 4 Nd (2 at 3.26 and 2 at 3.35 Å) [3 more Ge at 3.05 to 3.26 Å]", "Ge3": "3 Ir (1 at 2.40 and 2 at 2.53 Å), 2 Ge at 2.68 Å and 4 Nd (1 at 3.00, 1 at 3.26 and 2 at 3.28 Å)"}, "lowest_mixture_of_other_formulas": [{"formula": "NdIr2Ge2", "space_group": "P4/nmm", "share_of_atoms": 0.5, "formation_energy_eV_per_atom": -0.852, "structure_is_from": "the Materials Project"}, {"formula": "NdIrGe3", "space_group": "I4mm", "share_of_atoms": 0.5, "formation_energy_eV_per_atom": -0.704, "structure_is_by_analogy": true}], "energy_above_that_mixture_meV_per_atom": -34}, "measured": ["The measured magnetic order is antiferromagnetic, down to 1.8 K, by magnetic susceptibility, on a polycrystal (Singh and Ramakrishnan, arXiv:cond-mat/0311441, 2003). The calculation holds the 4f electrons of Nd in the core, and so leaves out their moments.", "A real order can be non-collinear, or repeat over a longer distance than any of the few arrangements that are calculated."], "notes_on_the_results": {"notes": ["The relaxed crystal is itself among the listed phases, one from the Materials Project, and the Materials Project or the COD lists a sample in its space group.", "No lower state came from starting with parallel or opposed spins."]}, "run_times": {"relaxation_and_ground_state": ["The learned potential PET-OMat, first guess at the structure, which DFT may not use (20 atoms): 7 s on 4 vCPUs (Intel Xeon).", "Our DFT code, r²SCAN single point, 3 runs (20 atoms): from 23 s (96 k-points, light settings) to 34 s (32 k-points, spin-polarised) on 4 vCPUs (AMD EPYC), summing to 84 s.", "Our DFT code, r²SCAN single point, 9 runs: from 12 s (20 atoms, 96 k-points, spin-polarised, light settings) to 68 s (40 atoms, 64 k-points, spin-polarised, light settings) on 16 vCPUs, summing to 3.7 min.", "Our DFT code, r²SCAN relaxation (20 atoms, 96 k-points, 5 steps): 15 s on 16 vCPUs (AMD EPYC).", "Our DFT code, r²SCAN single point with band energies (20 atoms, 144 k-points, bands at 122 k-points): 35 s on 16 vCPUs (AMD EPYC)."]}}